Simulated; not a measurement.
{"formula": "LiAlH4", "space_group": "I4_1/a", "property": "band gap", "method": {"name": "HSE06, without phonons or spin–orbit coupling, but for the values that name the coupling", "program": "dft"}, "notes": ["HSE06's band edges were sought on its k-mesh, at points where the ground state's bands lie at or near their edges, and where its own levels pointed to a narrower gap. So a place that symmetry doesn't fix is usually taken from those bands, and is only rough.", "Coordinates of k are in the reciprocal axes of the conventional cell."], "structure": {"origin_choice": 2, "cell": {"a": 4.545, "c": 10.203}, "sites": [["Li", "4a", 0, 0.25, 0.125], ["Al", "4b", 0, 0.25, 0.625], ["H", "16f", 0.1745, 0.0036, 0.292]], "relaxed_in": "r²SCAN+rVV10", "starting_structure": "a calculated one from the Materials Project"}, "values": {"band_gap_eV": 5.03, "gap_type": "direct", "valence_top_at": "near k = (0, 0, 0.27)", "conduction_bottom_at": "near k = (0, 0, 0.27)", "least_direct_gap_eV": 5.03, "band_gap_with_spin_orbit_eV": 5.03}, "ground_state": {"method": "r²SCAN+rVV10", "program": "dft", "energy_above_hull_meV_per_atom": 35, "band_gap_eV": 4.47, "magnetic_order": "none"}, "notes_on_the_results": {"notes": ["The valence bands are as high at Γ, to within 0.01 eV.", "Spin–orbit coupling doesn't change the gap in r²SCAN on this structure, and so is taken not to change HSE06's.", "The remaining notes are on the crystal's structure and ground state.", "The crystal's relaxation began in space group C2/c with 12 atoms in the primitive cell, and ended within 0.03 Å of the higher symmetry of space group I4_1/a.", "The crystal lies 35 meV per atom above another structure of this formula, one from our own calculations in space group P2_1/c."], "on_the_method": {"known_error": "In our tests on crystals other than halides to which it gave 4 to 6 eV, HSE06 missed 14 measured band gaps by 0.4 eV on average, nearly always too narrow, and 28 edges of absorption by as much, either way."}}, "run_times": {"this_property": ["HSE06 single point with band energies (12 atoms, 45 k-points, bands at 8 k-points): 10 s on 16 vCPUs (AMD EPYC).", "r²SCAN single point, 2 runs (12 atoms): 5 s (75 k-points) and 9 s (360 k-points) on 4 vCPUs (AMD EPYC).", "r²SCAN single point with band energies (12 atoms, 75 k-points, bands at 174 k-points): 5 s on 16 vCPUs (AMD EPYC).", "r²SCAN single point with band energies, 2 runs (12 atoms, 75 k-points): 5 s (bands at 23 k-points) and 6 s (bands at 33 k-points) on 4 vCPUs (AMD EPYC).", "r²SCAN+SOC single point with band energies (12 atoms, 75 k-points, with a search for the band edges over many further k-points): 7 s on 16 vCPUs (AMD EPYC).", "Together these used 7.5 vCPU-minutes.", "Of these, the runs added for a study of the band edges with spin–orbit coupling (methods run: r²SCAN, r²SCAN+SOC) used 4.9 vCPU-minutes.", "A calculation may also rest on runs that weren't added for it."]}}